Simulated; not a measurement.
{"step": "NiO(Me-amd)* → NiO* + Me-amd*", "abbreviations": {"Me-amd": "N,N'-dimethylacetamidinate, C4H9N2"}, "face": "Ni(111)", "about": "Part of a network of reactions for the thermal atomic layer deposition of Ni on itself. The slab was cut from the crystal at rev-vdW-DF2's lattice (a = 3.497 Å), and is 6.1 Å thick, with its lowest 50% of atoms held. It's a magnet in rev-vdW-DF2, with up to 0.7 μB on an atom, and the learned potentials that proposed its structures take no spin. In rev-vdW-DF2's tests of this slab with Cl, CO and an adatom, a finer k-mesh than the energies' moved an energy of adsorption by up to 0.01 eV (0.8%), a wider cell (where the site was the same) by 0.007 eV (0.4%), and more held layers by 0.01 eV (0.6%), where the percentages are of those energies' mean size. r²SCAN+rVV10 makes the clean slab a stronger magnet than rev-vdW-DF2 does (0.81 μB an atom against 0.65), and can stand apart on it: counted from CH₄ and H₂, it puts a C atom 0.48 eV higher, against at most 0.13 on the pure metals without spin.", "method": "Plane-wave PAW DFT in our DFT code. rev-vdW-DF2 made the structures and vibrations, from starts that learned potentials proposed, and r²SCAN+rVV10, optB88-vdW and RPBE are single points on those structures. optB88-vdW is close kin to rev-vdW-DF2, so their agreement shows little, and RPBE has no dispersion, so it binds large fragments too weakly. A star marks what is adsorbed. Each fragment is alone in its cell on a clean face, where a film that grows is crowded and rough. Energies are electronic, with no zero-point energy unless they say so. The slab is Ni64, with its lowest 32 atoms held, in a cell of 0.85 nm² by 25 Å, with a dipole correction. Its k-mesh is 2×2 shifted for structures and 3×3 shifted for energies, which are extrapolated from a Gaussian smearing of 0.2 eV. Each energy had a search for lower electronic states. rev-vdW-DF2's also tested for a magnet, and the other methods have spin only where it found one. Wavenumbers are with the slab held still, so by the reduced mass the stretch of a bond to one of its atoms is too low, by up to about half where that atom is much the lighter. Reactants and products are each at their lowest found, and apart, from runs that aren't among those timed here. Atoms count as bonded within 1.22 times the sum of their covalent radii plus 0.1 Å, and hollows of different stacking aren't told apart.", "search": "The learned potential PET-MAD began 32 scans, and refined the lowest, which it also tried at 24 other places. Another learned potential climbed from 32 copies of the lowest tops. DFT tried 3 of the lowest paths, and a lower one may exist. Moves between sites and conformers are taken to be faster than the step. One calculator jumped between all these structures, which is the likely cause of any warning on its trajectory's energy.", "known_errors": ["Against 15 barriers of small molecules on Ru, Rh, Ir and NiAl, derived from measurements (three are those of functionals that match molecular beams, one of them RPBE), the mean absolute error was 0.41 eV (46% of the mean size) in rev-vdW-DF2, 0.50 (55%) in r²SCAN+rVV10, 0.35 (39%) in optB88-vdW and 0.16 (18%) in RPBE. On average rev-vdW-DF2 put the 7 from the gas 0.56 eV (77%) too low, the 5 splittings on the surface 0.29 eV (31%) too low and the 3 recombinations 0.28 eV (22%) too high. In rev-vdW-DF2, 29 differences between them of over 0.2 eV (0.87 on average) were 58% off, and 86% had the right sign. So rev-vdW-DF2 missed our pass mark (0.2 eV and 25%, with differences under 50% off and 85% right in sign). RPBE met it. Trends between faces are barely tested. No measured case had a halogen, a precursor or a large ligand, or was on Mo or a silicide.", "In all 26 whole reactions that were checked against tabulated enthalpies (of metal halides, carbonyls and RuO₄), all four methods put the way from the gaseous precursor to the film too far uphill, by a mean 1.6 to 1.9 eV a molecule (47% to 57% of the mean size). Their spread doesn't show this error, and how it's shared among the steps is unknown.", "A random 162 steps were searched again on PET-MAD alone, about three times as hard and from another seed. In rev-vdW-DF2 its top was over 0.1 eV lower (about 14% of a typical barrier) in 24, and that much higher in 11. Only 10 of the lower ones were converged saddles that lead to the products, and those were at most 0.5 eV lower.", "As a test of the program alone, VASP made r²SCAN+rVV10 single points on the same structures for 1099 steps of smaller fragments without spin. Its barriers differed from our DFT code's by a mean 0.004 eV (0.6% of their mean size), and by at most 0.03."], "outcome": "The top is a saddle that was converged on DFT's forces, with a negative curvature along its mode. DFT relaxations from its two sides gave the structures before and after it. Those could stop at 0.05 eV/Å, so either may be a shelf and no true minimum.", "top_above_the_reactants_eV": {"rev-vdW-DF2": 0.78, "r²SCAN+rVV10": 0.69, "optB88-vdW": 0.75, "RPBE": 0.61, "range": "0.17 eV, 24% of their mean size (0.09 eV without RPBE)"}, "reaction_energy_eV": {"rev-vdW-DF2": 0.6, "r²SCAN+rVV10": 0.51, "optB88-vdW": 0.59, "RPBE": 0.33, "range": "0.27 eV, 53% of their mean size (0.09 eV without RPBE)", "signs": "agree"}, "rates": {"about": "By transition-state theory, at kT/h over the highest in free energy of the top and the two sides, with no tunnelling, diffusion or count of equivalent paths. Where two fragments meet, a constant is per site, and is to be multiplied by both coverages. The adsorbate's atoms vibrate harmonically on a rigid slab, with imaginary modes and those under 50 cm⁻¹ raised to that, which understates the entropy of what is loosely bound.", "°C": [200, 300, 400], "forward": {"rev-vdW-DF2_zero_point_change_to_the_top_eV": 0.0, "rev-vdW-DF2_prefactor_over_the_top_at_300_°C_per_s": "2.7e+13", "log10_rate_constant_per_s": {"rev-vdW-DF2": [5.1, 6.6, 7.6], "r²SCAN+rVV10": [6.1, 7.4, 8.3], "optB88-vdW": [5.4, 6.9, 7.9], "RPBE": [6.9, 8.1, 8.9], "range": [1.8, 1.5, 1.3], "range_without_RPBE": [1.0, 0.8, 0.7]}}, "backward": {"rev-vdW-DF2_zero_point_change_to_the_top_eV": -0.02, "rev-vdW-DF2_prefactor_over_the_top_at_300_°C_per_s": "2.8e+12", "log10_rate_constant_per_s": {"rev-vdW-DF2": [10.7, 11.0, 11.2], "r²SCAN+rVV10": [10.7, 11.0, 11.3], "optB88-vdW": [10.9, 11.2, 11.4], "RPBE": [9.6, 10.1, 10.5], "range": [1.3, 1.1, 0.9], "range_without_RPBE": [0.2, 0.2, 0.2]}}}, "in_rev-vdW-DF2": {"apart": {"NiO(Me-amd)*": "Ni to 3 Ni; C to 1 Ni; N to 2 Ni; O to 3 Ni", "NiO*": "Ni to 3 Ni; O to 3 Ni", "Me-amd*": "N to 1 Ni; N to 2 Ni"}, "along_the_path": {"before": {"eV_against_the_top_on_the_structures_mesh": -0.79, "parting_Ni1–N12_Å": 1.85, "bonded": "Ni to 3 Ni; N to 2 Ni; C to 1 Ni; O to 3 Ni"}, "top": {"eV_against_the_top_on_the_structures_mesh": 0.0, "parting_Ni1–N12_Å": 2.79, "bonded": "Ni to 3 Ni; N to 2 Ni; N to 1 Ni; O to 3 Ni"}, "after": {"eV_against_the_top_on_the_structures_mesh": -0.06, "parting_Ni1–N12_Å": 3.46, "bonded": "Ni to 4 Ni; N to 2 Ni; N to 1 Ni; O to 3 Ni"}}, "at_the_top": {"bonds_to_the_slab_Å": {"Ni1–Ni(s)": [2.26, 2.35, 2.65], "N6–Ni(s)": [2.06, 2.07], "N12–Ni(s)": [1.95], "O17–Ni(s)": [1.89, 1.9, 2.08]}, "own_bonds_Å": {"C2–N6": 1.48, "N6–C7": 1.37, "C7–C8": 1.51, "C7–N12": 1.33, "N12–C13": 1.46, "Ni1–O17": 1.84}, "bader_charge_e": -1.0, "bader_charges_e": {"Ni1": 0.35, "C2": 0.3, "N6": -1.06, "C7": 0.96, "C8": 0.02, "N12": -1.11, "C13": 0.32, "O17": -0.93}, "work_function_eV": {"clean": 5.33, "with_it": 3.57}, "d_band_centre_of_the_bonded_atoms_when_clean_eV": -1.46, "moment_of_the_cell_μB": {"clean": 41.45, "with_it": 41.77}, "largest_move_of_a_slab_atom_Å": 0.22, "wavenumbers_cm-1": "91i 53 68 88 100 112 117 192 201 208 216 234 248 303 315 356 386 419 437 503 525 593 790 933 996 1013 1067 1076 1095 1122 1124 1313 1350 1372 1383 1398 1406 1419 1427 1440 1453 1481 2807 2887 2916 2945 2947 2965 2970 3023 3057", "structure_Å": "Ni1 0.00 0.00 1.83; C2 -3.77 1.35 2.59; H3 -4.47 2.13 2.94; H4 -3.42 0.75 3.45; H5 -4.35 0.66 1.95; N6 -2.63 1.91 1.84; C7 -1.67 2.49 2.61; C8 -1.96 2.87 4.04; H9 -1.72 2.04 4.73; H10 -1.37 3.74 4.34; H11 -3.02 3.11 4.17; N12 -0.49 2.74 2.06; C13 0.57 3.34 2.87; H14 0.42 4.43 2.99; H15 0.66 2.86 3.86; H16 1.53 3.20 2.34; O17 0.51 -1.71 1.37; Ni(s) -1.92 0.87 0.21; Ni(s) -0.73 -1.29 0.00; Ni(s) 0.66 0.96 -0.11; Ni(s) -3.12 3.01 0.15; Ni(s) -0.56 3.03 0.14; Ni(s) 0.60 -3.39 0.14; Ni(s) 1.85 -1.22 0.12"}}, "run_times": ["a search for a fragment's poses with the learned potential PET-MAD (81 atoms): 961 s on 16 vCPUs (AMD EPYC).", "a search for a step's saddles with the learned potential PET-MAD (81 atoms): 691 s on 16 vCPUs (Intel Xeon).", "rev-vdW-DF2 search for a saddle and its ends in our DFT code, with the learned potential PET-MAD choosing the steps, 2 runs (81 atoms): 1,088 to 3,256 s each on 16 vCPUs (AMD EPYC, Intel Xeon).", "rev-vdW-DF2 relaxation of a slab in our DFT code (64 atoms): 78 s on 16 vCPUs (AMD EPYC).", "rev-vdW-DF2 single point on a slab in our DFT code, with a search for lower electronic states, 3 runs (64 to 81 atoms): 123 to 332 s each on 16 vCPUs (AMD EPYC, Intel Xeon).", "r²SCAN+rVV10 single point on a slab in our DFT code, with a search for lower electronic states, 2 runs (64 to 81 atoms): 679 to 859 s each on 16 vCPUs (AMD EPYC, Intel Xeon).", "optB88-vdW single point on a slab in our DFT code, with a search for lower electronic states, 2 runs (64 to 81 atoms): 384 to 463 s each on 16 vCPUs (Intel Xeon).", "RPBE single point on a slab in our DFT code, with a search for lower electronic states, 2 runs (64 to 81 atoms): 187 to 193 s each on 16 vCPUs (AMD EPYC, Intel Xeon).", "searches for saddles and their ends with a learned potential, and not DFT (81 atoms): 23 s on one shared H100.", "rev-vdW-DF2 force constants of an adsorbate by finite differences in our DFT code, 3 runs (81 atoms): 662 to 2,865 s each on 16 vCPUs (Intel Xeon)."]}